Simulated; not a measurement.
{"reaction": "[Cu(C₆H₄O₂)(H₂O)₂] + e⁻ ⇌ [Cu(C₆H₅O₂)(OH)]⁻ + H₂O", "what": "Reduction of Cu(II) with 1 × catecholate, at a net charge of 0, to Cu(I), with no proton", "ligand": {"name": "catecholate", "as_a_neutral_molecule": "C₆H₆O₂", "SMILES_without_its_movable_protons,_and_with_its_donors_numbered": "[O-:1]c1ccccc1[O-:2]"}, "about": "An equilibrium in water at 25 °C and infinite dilution, of the sort that decides what wet etches, cleans and polishes dissolve and keep in solution. A complex here has one central atom, and is given in its lowest form found, with whatever number of bound waters that has. Ions and ligands are crossed to fill series, so many of these species would really precipitate, polymerise or react further, or form too slowly to be seen, and none of that is considered.", "series": ["Reduction of M(II) with 1 × catecholate, at a net charge of 0, to M(I), with no proton", "Reduction of Cu(II) with 1 × L, at a net charge of 0, to Cu(I), with no proton", "Reduction of Cu(II) with n × catecholate, at a net charge of +2 − 2n, to Cu(I), with no proton", "Reduction of Cu(II) with 1 × catecholate, at a net charge of q, to Cu(I), with no proton"], "method": {"solvent": "There are two models of the water, both inside a continuum. The fuller one gives each solute 12 explicit outer waters, beyond any that are bound to its centre. The other has no outer waters. The continuum has no hydrogen bonds, and hydrates small or highly charged ions too weakly, so without outer waters a reaction that neutralises charge is often too favourable by many powers of ten.", "structures": "The learned potential OrbMol-v2, with a cheap continuum and corrections from DFT, searched the number of bound waters, the donors, the protons' places, the shape and the conformation. The lowest forms were then relaxed in B3LYP-D4 by PySCF, in C-PCM water with SMD's radii, with def2-SVP on H to F, def2-TZVP on heavier atoms (less the main groups' f functions), and diffuse functions on N, chalcogens and halogens. They were ranked by their free energy in ωB97M-V, the main method, less 8 kJ/mol for each bound water, which is our estimate of its gain from outer waters. The lowest was given outer waters, as were any close second and any likely form with one or two more bound waters, which may last only among outer ones. The lowest of those was then taken, by that method and the potential's vibrations, or by DFT's own where those were in doubt. It's used in every method. The model with no outer waters uses the form from which that cluster was begun, which needn't be its own lowest. Except under its clusters, a species is described below as it is with no outer waters.", "outer_waters": "The learned potential searched about 250 arrangements of the outer waters on that form, and B3LYP-D4 relaxed the whole of the likeliest cluster in which the solute keeps its protons and ligands. Its vibrations are from one-sided differences of DFT's forces, less the potential's estimate of their anharmonic error. A solute X has the chemical potential of X(H₂O)₁₂, less that of (H₂O)₁₂ at a twelfth of the liquid's concentration. One minimum so stands for the liquid's many arrangements. Bound waters may come off as it relaxes, which leaves more than 12 outer ones, and those further ones are subtracted at water's own chemical potential. The solute's conformation isn't searched again among the waters, so it may keep an inner hydrogen bond that they would really open. A free ligand, or an ion with only water's ligands, usually has the mean of two or three independent searches. Any CCSD(T) value with outer waters is ωB97M-V's, plus what CCSD(T) changes in the reaction without them, in which each proton is for this counted as H₃O⁺ less H₂O. There is none if a species has another form among the waters.", "free_energies": "All methods share the terms for nuclear motion: a rigid rotor with B3LYP-D4's unscaled harmonic vibrations, from differences of its forces, with Grimme's free-rotor entropy for modes under about 100 cm⁻¹. Small imaginary wavenumbers, which waters' nearly free turns often give, count as real. The terms include the spin's multiplicity and the symmetry number, which for a complex and its clusters is that of its donors on the nearest ideal polyhedron, halved if it's chiral and its ligand isn't. A linear complex has the whole molecule's, if that is larger. Other forms, conformers and orbital degeneracy aren't counted. Solutes are at 1 mol/L, and water is the pure liquid.", "energies": "Final energies are single points by PySCF, in the def2-TZVPD basis with density fitting, in SMD's continuum of water at 25 °C, with SMD18's radii for Br and I and at least 2 Å for each metal. Elements past Kr have def2's scalar-relativistic core potentials, and there is no other relativity, no spin–orbit coupling and no counterpoise correction. The second continuum is C-PCM, with 1.2 times the van der Waals radii (1.32 Å for H, and at least 2.4 Å for metals) and no surface tensions. The values in a vacuum are on the same structures. There most ions with two or more negative charges don't bind their last electrons, which only the basis holds in. Open shells are unrestricted. Several fillings of the centre's open shell were tried where its levels lie close.", "water": "With outer waters, a water molecule's chemical potential is the step from (H₂O)₁₂ to (H₂O)₁₃, by the means of about 16 searches of each. Without them, it's that of one molecule in the continuum, at 55.34 mol/L.", "protons": "With outer waters, the proton's chemical potential is calculated, as the step from (H₂O)₁₂ to H⁺(H₂O)₁₂. Without them it isn't calculated: its hydration free energy is −1112.5 kJ/mol, which Tissandier and colleagues derived from measurements (as given by Kelly, Cramer and Truhlar, J. Phys. Chem. B 111, 408).", "electrons": "The electron is at the standard hydrogen electrode, with H₂ gas at 1 bar calculated in the same method.", "properties": "Charges, spins and Wiberg's bond orders are of ωB97M-V's orbitals in SMD, in intrinsic atomic orbitals that are built on the free atoms' Hartree–Fock orbitals. The frontier levels are that calculation's too, where the lowest empty one is often a diffuse state, and the dipole is about the centre of mass.", "tests": "Of 464 species that were searched again with twice the starts, 13 came out over 14 kJ/mol lower with outer waters, which is 2.5 powers of ten in a constant, and 13 as much higher. The largest fall was 25 kJ/mol. Of 925 searches of outer waters on ions that had several, 1 ended over 25 kJ/mol above their middle one, or the lower of two. Such a stray is left out, but wouldn't be noticed in a complex with a ligand, which nearly always has only one. In 189 reactions with no outer waters, ωB97M-V/def2-QZVPPD was 2.9 kJ/mol from the main method on average (4.2% of their free energies' mean size). In 189 reactions with no outer waters, ωB97M-V by Psi4 was 0.9 kJ/mol from the main method on average (1.3% of their free energies' mean size).", "runs": "The runs below include those on rival forms, whose warnings needn't apply to the forms that are used."}, "doubts": ["Some of these results are doubtful; see the notes after them."], "results": [{"model": "with 12 outer waters", "equation": "[Cu(C₆H₄O₂)(H₂O)₂] + e⁻ ⇌ [Cu(C₆H₅O₂)(OH)]⁻ + H₂O", "known_error": "Against 76 potentials that were measured, or follow from measured constants, ωB97M-V's values with 12 outer waters were 0.20 V off on average (34% of their mean size), with a mean error of +0.12. The other methods' average misses were: PBE0-D3(BJ) 0.19, r²SCAN-D4 0.31, CCSD(T) 0.08 (on 12). Between like-charged cases that differ only in the ion or the ligand, the 104 changes were off by 35% of their measured mean size, and 96% of the 83 of 0.2 V or more had the right sign. Within one oxidation state, the 46 changes were off by 14% of their measured mean size, and 100% of the 35 of 0.2 V or more had the right sign. The check of ωB97M-V, whose marks were 0.3 V, 50% and 85%, was passed. For the 5 with this case's charges, the mean error was +0.05, with a standard deviation of 0.33. For the 12 with this ion, the mean error was −0.09, with a standard deviation of 0.09. Too few have this ligand to give an error for those.", "scatter": "Independent searches of one solute's outer waters scatter by about 6 kJ/mol, which here is a standard deviation of about 0.08 in the value.", "standard potential against the hydrogen electrode, in V": {"ωB97M-V": -0.16, "PBE0-D3(BJ)": -0.14, "r²SCAN-D4": -0.42}, "agreement": "The 3 methods agree in sign, and span 0.28, or 175% of ωB97M-V's value. They share the structures and the model of the water, whose errors aren't in that spread."}, {"model": "with no outer waters", "equation": "[Cu(C₆H₄O₂)(H₂O)₂] + e⁻ ⇌ [Cu(C₆H₅O₂)(OH)]⁻ + H₂O", "known_error": "Against 76 potentials that were measured, or follow from measured constants, ωB97M-V's values with no outer waters were 0.47 V off on average (83% of their mean size), with a mean error of +0.43. The other methods' average misses were: PBE0-D3(BJ) 0.36, r²SCAN-D4 0.27, LC-ωPBE-D3(BJ) 0.44, CCSD(T) 0.29 (on 12). Between like-charged cases that differ only in the ion or the ligand, the 104 changes were off by 29% of their measured mean size, and 99% of the 83 of 0.2 V or more had the right sign. Within one oxidation state, the 46 changes were off by 18% of their measured mean size, and 100% of the 35 of 0.2 V or more had the right sign. The check of ωB97M-V, whose marks were 0.3 V, 50% and 85%, was missed. For the 5 with this case's charges, the mean error was +0.32, with a standard deviation of 0.23. For the 12 with this ion, the mean error was +0.38, with a standard deviation of 0.18. Too few have this ligand to give an error for those.", "standard potential against the hydrogen electrode, in V": {"ωB97M-V": 0.37, "PBE0-D3(BJ)": 0.19, "r²SCAN-D4": -0.04, "LC-ωPBE-D3(BJ)": 0.29}, "agreement": "The 4 methods differ in sign, and span 0.41, or 111% of ωB97M-V's value. They share the structures and the model of the water, whose errors aren't in that spread.", "in_another_continuum": {"ωB97M-V in C-PCM": 0.27}}], "free_energy's_parts_kJ_per_mol, with H₂ as the reductant": {"ωB97M-V energy in a vacuum": 1279.5, "ωB97M-V SMD solvation": -163.5, "the protons' cited hydration": -1112.5, "B3LYP-D4 nuclear motion, with spin and symmetry": -38.8, "total with no outer waters": -35.3, "ωB97M-V change to the model with outer waters": 50.6, "total with 12 outer waters": 15.3}, "species": [{"species": "[Cu(C₆H₄O₂)(H₂O)₂]", "spin": "doublet", "spins_tried": ["doublet"], "ωB97M-V_⟨S²⟩": 0.767, "coordination_number": 4, "shape": "distorted tetrahedral", "bonds_to_the_centre": [{"donor": "phenolic O of C₆H₄O₂", "B3LYP-D4_lengths_Å": [2.071, 2.089], "ωB97M-V_bond_orders": [0.14, 0.13]}, {"donor": "H₂O", "B3LYP-D4_lengths_Å": [2.118, 2.122], "ωB97M-V_bond_orders": [0.11, 0.1]}], "ωB97M-V_charges_e": {"Cu": 0.77, "C₆H₄O₂": -0.88, "H₂O, on average": 0.06}, "ωB97M-V_spin_on_the_centre": 0.03, "most_positive_proton": {"on": "O", "ωB97M-V_charge_e": 0.43, "B3LYP-D4_bond_length_Å": 0.971}, "ωB97M-V_levels_eV": {"highest filled": -7.474, "lowest empty": -1.273}, "ωB97M-V_dipole_D": 5.35, "ωB97M-V_SMD_solvation_energy_kJ_per_mol": -96.2, "B3LYP-D4_zero_point_energy_kJ_per_mol": 349.4, "symmetry_number": 2, "searched": {"relaxations by the learned potential": 524, "constitutions ranked by DFT": 58, "forms that DFT began to relax": 13}, "other_forms": [{"form": "[Cu(C₆H₄O₂)(H₂O)]", "spin": "doublet", "shape": "T-shaped", "donors": {"phenolic O of C₆H₄O₂": 2, "H₂O": 1}, "free_energy_above_it_with_no_outer_waters_kJ_per_mol": {"ωB97M-V": -10.7, "PBE0-D3(BJ)": -6.1, "r²SCAN-D4": 11.1, "LC-ωPBE-D3(BJ)": -13.5}}, {"form": "[Cu(C₆H₅O₂)(OH)(H₂O)]", "spin": "doublet", "shape": "square planar", "donors": {"phenolic O of C₆H₅O₂": 1, "phenolic OH of C₆H₅O₂": 1, "OH": 1, "H₂O": 1}, "the_ligands'_movable_protons_are_on": {"phenolic O, bound to the centre": 1}, "free_energy_above_it_with_no_outer_waters_kJ_per_mol": {"ωB97M-V": 8.3, "PBE0-D3(BJ)": 8.3, "r²SCAN-D4": 18.4, "LC-ωPBE-D3(BJ)": 16.0}}], "B3LYP-D4_harmonic_wavenumbers_cm⁻¹": "18i 19 33 37 54 80 91 148 168 190 242 294 297 388 389 459 478 480 488 503 523 584 591 761 771 777 870 888 968 1005 1022 1128 1143 1229 1321 1371 1375 1487 1497 1557 1581 1582 1618 3175 3180 3189 3198 3756 3758 3829 3831", "B3LYP-D4_atoms_Å": "Cu 0.000 0.000 0.000; O 0.744 1.774 -0.768; C 1.591 1.567 -1.717; C 2.255 2.619 -2.411; C 3.152 2.335 -3.423; C 3.431 0.990 -3.794; C 2.813 -0.065 -3.150; C 1.882 0.174 -2.098; O 1.280 -0.770 -1.461; H 2.035 3.650 -2.121; H 3.656 3.150 -3.950; H 4.145 0.794 -4.599; H 3.023 -1.101 -3.429; O -2.072 -0.440 0.034; O 0.261 -0.569 2.028; H -0.380 -0.150 2.625; H -2.530 -0.229 -0.796; H -2.257 -1.381 0.188; H 1.129 -0.335 2.392", "forms_compared_with_outer_waters": {"about": "Each is from its own search, and as DFT left it. Their free energies are by ωB97M-V and the learned potential's vibrations, and are unsure by about 10 kJ/mol. ", "forms": [{"form": "[Cu(C₆H₄O₂)(H₂O)₂]", "spin": "doublet", "shape": "square planar", "donors": {"phenolic O of C₆H₄O₂": 2, "H₂O": 2}, "free_energy_kJ_per_mol": 0}, {"form": "[Cu(C₆H₄O₂)(H₂O)]", "spin": "doublet", "shape": "T-shaped", "donors": {"phenolic O of C₆H₄O₂": 2, "H₂O": 1}, "free_energy_kJ_per_mol": 40}]}, "its_clusters_with_outer_waters": [{"hydrogen_bonds_given_to_the_outer_waters": 4, "hydrogen_bonds_taken_from_them": 6, "ωB97M-V_charge_on_them_e": -0.05, "B3LYP-D4_bonds_to_the_centre_Å": {"phenolic O of C₆H₄O₂": [1.935, 1.944], "H₂O": [1.987, 2.014]}, "ωB97M-V_chemical_potential_less_that_with_no_outer_waters_kJ_per_mol": -37.3}], "the_first_cluster's_B3LYP-D4_atoms_Å": "Cu 0.000 0.000 0.000; O -0.006 1.944 0.021; C 0.685 2.422 -1.038; C 0.889 3.786 -1.269; C 1.657 4.198 -2.368; C 2.212 3.252 -3.238; C 2.000 1.883 -3.021; C 1.228 1.464 -1.933; O 0.924 0.170 -1.691; H 0.458 4.514 -0.578; H 1.825 5.265 -2.539; H 2.810 3.577 -4.093; H 2.418 1.133 -3.698; O -1.495 -0.310 1.271; O 0.879 -1.747 0.481; H 0.328 -2.375 0.999; H -2.393 -0.294 0.815; H -1.413 -1.203 1.703; H 1.281 -2.192 -0.311; O -1.631 -0.113 -2.867; H -1.956 -0.913 -2.393; H -0.696 -0.032 -2.577; O -2.336 1.710 2.930; H -2.370 2.407 2.231; H -1.953 0.948 2.438; O 0.214 -1.442 4.508; H -0.316 -0.661 4.792; H 0.950 -1.057 3.973; O -2.280 3.236 0.614; H -1.394 2.833 0.419; H -2.836 2.833 -0.082; O -1.156 0.872 5.297; H -1.614 1.285 4.531; H -1.842 0.758 5.972; O -4.940 0.837 2.466; H -5.222 0.196 3.136; H -4.055 1.156 2.769; O 2.035 -2.258 -1.876; H 1.722 -1.329 -2.027; H 1.565 -2.797 -2.530; O 2.114 -0.357 2.803; H 1.697 0.532 2.686; H 1.891 -0.850 1.993; O -3.280 1.722 -1.658; H -2.644 1.134 -2.145; H -3.937 1.996 -2.315; O 0.891 2.130 2.573; H 0.610 2.155 1.624; H 0.051 2.084 3.058; O -0.875 -2.647 2.377; H -0.530 -2.299 3.248; H -1.494 -3.364 2.580; O -3.880 -0.227 0.159; H -4.384 0.108 0.941; H -3.806 0.527 -0.476; O -2.587 -2.248 -1.318; H -1.842 -2.527 -0.763; H -3.135 -1.689 -0.728"}, {"species": "[Cu(C₆H₅O₂)(OH)]⁻", "spin": "singlet", "coordination_number": 2, "shape": "linear", "opposite_each_other": ["OH and phenolic O of C₆H₅O₂"], "bonds_to_the_centre": [{"donor": "phenolic O of C₆H₅O₂", "B3LYP-D4_lengths_Å": [1.864], "ωB97M-V_bond_orders": [0.25]}, {"donor": "OH", "B3LYP-D4_lengths_Å": [1.848], "ωB97M-V_bond_orders": [0.3]}], "ωB97M-V_charges_e": {"Cu": 0.67, "C₆H₅O₂": -0.85, "OH": -0.82}, "the_ligands'_movable_protons_are_on": {"phenolic O": 1}, "most_positive_proton": {"on": "O", "ωB97M-V_charge_e": 0.403, "B3LYP-D4_bond_length_Å": 0.977}, "ωB97M-V_levels_eV": {"highest filled": -7.542, "lowest empty": 0.863}, "ωB97M-V_dipole_D": 5.69, "ωB97M-V_SMD_solvation_energy_kJ_per_mol": -228.9, "B3LYP-D4_zero_point_energy_kJ_per_mol": 287.6, "symmetry_number": 1, "searched": {"relaxations by the learned potential": 528, "constitutions ranked by DFT": 25, "forms that DFT began to relax": 14}, "B3LYP-D4_harmonic_wavenumbers_cm⁻¹": "46i 38 61 145 156 196 204 300 409 420 480 484 535 579 592 639 681 748 758 800 866 878 941 987 1044 1103 1144 1179 1234 1295 1304 1396 1489 1523 1621 1653 3161 3174 3181 3194 3644 3797", "B3LYP-D4_atoms_Å": "Cu 0.000 0.000 0.000; O 1.864 0.026 0.015; C 2.658 -0.907 0.542; C 2.231 -2.066 1.212; C 3.158 -2.983 1.730; C 4.530 -2.759 1.589; C 4.980 -1.607 0.924; C 4.059 -0.700 0.412; O 4.474 0.431 -0.243; H 1.156 -2.238 1.320; H 2.798 -3.877 2.245; H 5.254 -3.472 1.991; H 6.048 -1.408 0.800; O -1.846 0.077 0.011; H -2.185 -0.131 -0.872; H 3.657 0.900 -0.506", "its_clusters_with_outer_waters": [{"hydrogen_bonds_given_to_the_outer_waters": 1, "hydrogen_bonds_taken_from_them": 6, "ωB97M-V_charge_on_them_e": -0.38, "B3LYP-D4_bonds_to_the_centre_Å": {"phenolic O of C₆H₅O₂": [1.871], "OH": [1.854]}, "ωB97M-V_chemical_potential_less_that_with_no_outer_waters_kJ_per_mol": -2.8}], "the_first_cluster's_B3LYP-D4_atoms_Å": "Cu 0.000 0.000 0.000; O 1.730 0.663 0.262; C 2.859 -0.063 0.314; C 2.870 -1.465 0.196; C 4.057 -2.198 0.285; C 5.272 -1.540 0.495; C 5.287 -0.144 0.604; C 4.104 0.590 0.508; O 4.176 1.959 0.663; H 1.913 -1.972 0.042; H 4.027 -3.287 0.194; H 6.206 -2.101 0.570; H 6.223 0.396 0.763; O -1.783 -0.487 -0.148; H -1.909 -1.284 -0.682; H 3.442 2.437 0.188; O -1.515 1.983 2.978; H -0.535 1.906 2.919; H -1.894 1.084 2.787; O 1.214 2.036 2.574; H 2.077 2.210 3.012; H 1.440 1.521 1.759; O -2.095 3.561 0.859; H -2.730 4.240 1.135; H -1.942 3.002 1.669; O 0.605 4.375 1.182; H -0.341 4.228 0.967; H 0.824 3.611 1.766; O -4.116 2.022 -3.165; H -5.081 2.095 -3.161; H -3.874 1.859 -2.219; O 3.842 2.510 3.378; H 4.019 3.444 3.566; H 4.073 2.395 2.430; O 6.641 3.260 0.344; H 6.421 4.179 0.132; H 5.772 2.812 0.438; O -2.736 -0.376 2.356; H -2.376 -0.512 1.434; H -3.634 -0.013 2.196; O -2.357 2.987 5.398; H -2.287 3.949 5.312; H -2.045 2.636 4.529; O 2.162 3.115 -0.747; H 1.621 3.680 -0.144; H 1.814 2.207 -0.570; O -5.106 0.933 1.522; H -5.827 0.366 1.212; H -4.591 1.167 0.707; O -3.425 1.551 -0.559; H -2.954 2.306 -0.137; H -2.798 0.771 -0.467"}], "notes_on_the_results": {"doubts": ["[Cu(C₆H₄O₂)(H₂O)₂]: Its C₆H₄O₂ has a spin population of 1.0 in ωB97M-V, and so is largely a radical. The centre's oxidation state is only formal."]}, "run_times": ["a search by a learned potential (OrbMol-v2, with a cheap continuum), with single points by B3LYP-D4 in C-PCM water in PySCF, 3 runs (3 to 28 atoms): 18 to 758 s each on 8 vCPUs (AMD EPYC).", "relaxation of the likeliest forms by B3LYP-D4 in C-PCM water, in PySCF, 2 runs (25 to 28 atoms): 1,095 to 1,228 s each on 16 vCPUs (Intel Xeon).", "a search by a learned potential (OrbMol-v2, with a cheap continuum), with single points and forces by B3LYP-D4 in C-PCM water in PySCF, 4 runs (19 to 28 atoms): 428 to 1,606 s each on 8 vCPUs (AMD EPYC, Intel Xeon).", "relaxation of the likeliest forms by B3LYP-D4 in C-PCM water, in PySCF (3 atoms): 17 s on 4 vCPUs (AMD EPYC).", "vibrations by B3LYP-D4 in C-PCM water, in PySCF, 2 runs (2 to 3 atoms): 5 to 7 s each on 4 vCPUs (AMD EPYC).", "def2-TZVPD single points in PySCF, in four functionals in SMD water, and in ωB97M-V also in C-PCM and a vacuum, 10 runs (2 to 25 atoms): 5 to 1,333 s each on 4 vCPUs (AMD EPYC, Intel Xeon).", "vibrations by B3LYP-D4 in C-PCM water, in PySCF, 4 runs (16 to 19 atoms): 196 to 453 s each on 16 vCPUs (AMD EPYC, Intel Xeon).", "a search for forms with more bound waters by a learned potential (OrbMol-v2, with a cheap continuum), with single points by B3LYP-D4 in C-PCM water in PySCF, 2 runs (22 to 25 atoms): 116 to 405 s each on 8 vCPUs (AMD EPYC).", "a search of outer waters by a learned potential (OrbMol-v2, with a cheap continuum), 4 runs (52 to 58 atoms): 636 to 1,434 s each on 32 vCPUs (AMD EPYC, Intel Xeon).", "relaxation with outer waters by B3LYP-D4 in C-PCM water, in PySCF, 3 runs (52 to 55 atoms): 605 to 5,793 s each on 16 vCPUs (AMD EPYC, Intel Xeon).", "def2-TZVPD single points in PySCF, in three functionals in SMD water, 4 runs (52 to 58 atoms): 712 to 1,786 s each on 32 vCPUs (AMD EPYC, Intel Xeon).", "relaxation with outer waters by B3LYP-D4 in C-PCM water, in PySCF (58 atoms): 2,540 s on 32 vCPUs (Intel Xeon).", "vibrations with outer waters by B3LYP-D4 in C-PCM water, in PySCF, 6 runs (52 to 58 atoms): 1,795 to 2,457 s each on 32 vCPUs (AMD EPYC, Intel Xeon).", "relaxation of the likeliest forms by B3LYP-D4 in C-PCM water, in PySCF, 3 runs (16 to 22 atoms): 177 to 484 s each on 8 vCPUs (AMD EPYC, Intel Xeon).", "relaxation by B3LYP-D4 in C-PCM water, in PySCF (2 atoms): 17 s on 4 vCPUs (AMD EPYC)."]}